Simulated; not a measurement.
{"formula": "PbCd3(CO3)4", "space_group": "R32", "property": "relaxed structure and formation energy", "method": {"name": "r²SCAN", "program": "our DFT code", "known_error": "On oxides and halides in our tests, it missed measured formation enthalpies by 0.07 eV per atom and volumes by 1% on average. Its competing phases and elements may have used any of our builds. Put on one zero, their energies agreed within 0.13 meV per atom in nine of ten, but about one magnetic run in fifty ended in another state."}, "notes": ["A learned potential took the relaxation's first steps, and DFT finished it. No distortion of lower symmetry was looked for, except any that an order of spins or orbitals brings, so the crystal may be unstable against one.", "The values with spin–orbit coupling rest on a further run, with no atom moved. All the others leave it out. In our tests on six compounds, our DFT code and VASP differed by 0.01 eV per atom on average in the coupling's effect on the formation energy.", "The hull is built from a list of measured and predicted phases of these elements, in the same method. Most of those were relaxed by a learned potential and then loosely by DFT, which in a few left the potential's cell as it was.", "Without spin–orbit coupling, which lowers free atoms of Tl, Pb, Bi and Po, the cohesive energy is too high.", "A label such as C1 counts that element's sites, in the structure's order.", "The formation energy is relative to fcc Pb, hcp Cd, graphite and O₂ molecules.", "Our list of phases has no other structure of this formula, so none was compared.", "The gap in r²SCAN is typically 20 to 30% too narrow, by our tests.", "With spin–orbit coupling a gap in r²SCAN is usually too narrow, so it needn't be nearer the real one than the gap without."], "values": {"formation_energy_eV_per_atom": -1.481, "energy_above_hull_meV_per_atom": 23, "cohesive_energy_eV_per_atom": 5.01, "band_gap_eV": 4.03, "gap_is_direct": false, "least_direct_gap_eV": 4.56, "density_g_per_cm3": 5.22, "volume_Å3_per_atom": 12.49, "magnetic_order": "none", "formation_energy_with_spin_orbit_eV_per_atom": -1.462, "band_gap_with_spin_orbit_eV": 3.83, "least_direct_gap_with_spin_orbit_eV": 3.85, "dimensions_of_bonding": 3, "is_polar": false, "nearest_neighbours_Å": {"C–O": 1.28, "Cd–O": 2.24, "Pb–O": 2.55}, "neighbours": {"Pb": "6 O at 2.55 Å [PbO₆ trigonal prism]", "Cd": "6 O (2 at 2.24, 2 at 2.31 and 2 at 2.33 Å) [CdO₆ octahedron, angles 74 to 104°]", "C1 and C2": "3 O at 1.28 to 1.29 Å", "O1 and O2": "1 C at 1.29 Å and 2 Cd at 2.31 to 2.33 Å", "O3": "1 C at 1.28 Å, 1 Cd at 2.24 Å (C–O–Cd 131°) and 1 Pb at 2.55 Å"}, "shortest_distances_of_other_pairs_Å": {"Cd–Cd": 3.7}, "lowest_mixture_of_other_formulas": [{"formula": "CdCO3", "space_group": "R-3c", "share_of_atoms": 0.75, "formation_energy_eV_per_atom": -1.508, "structure_is_from": "the Materials Project"}, {"formula": "PbCO3", "space_group": "Pnma", "share_of_atoms": 0.25, "formation_energy_eV_per_atom": -1.494, "structure_is_from": "the Materials Project"}], "energy_above_that_mixture_meV_per_atom": 23}, "structure": {"cell": {"a": 10.088, "c": 8.502}, "sites": [["Pb", "3a", 0, 0, 0], ["Cd", "9d", 0.5307, 0, 0], ["C", "3b", 0, 0, 0.5], ["C", "9e", 0.4669, 0, 0.5], ["O", "9e", 0.5946, 0, 0.5], ["O", "9e", 0.8724, 0, 0.5], ["O", "18f", 0.0075, 0.2058, 0.8208]], "relaxed_in": "r²SCAN", "before_relaxation": {"source": "a calculated one from the Alexandria database", "space_group": "R32", "cell": {"a": 10.219, "c": 8.659}, "sites": [["Pb", "3a", 0, 0, 0], ["Cd", "9d", 0.5286, 0, 0], ["C", "3b", 0, 0, 0.5], ["C", "9e", 0.4689, 0, 0.5], ["O", "9e", 0.5962, 0, 0.5], ["O", "9e", 0.8728, 0, 0.5], ["O", "18f", 0.0099, 0.206, 0.821]]}}, "notes_on_the_results": {"notes": ["Through its 6 O, Pb shares corners with 6 Cd and 6 C. Through its 6 O, Cd shares edges with 2 Cd, and corners with 2 Pb and 6 C. Through its 3 O, C1 shares corners with 6 Cd. Through its 3 O, C2 shares corners with 2 Pb and 4 Cd.", "No moments survive from a start with parallel spins.", "The band gap is indirect, from the zone-boundary point k = (0, 1, 0.5) to Γ. The least direct gap lies at a point near k = (0.08, 0.5, 0.26). Here k is in the reciprocal axes of the conventional cell."]}, "run_times": {"relaxation_and_ground_state": ["The learned potential PET-MAD, first guess at the structure, which DFT may not use (20 atoms): 8 s on 4 vCPUs (AMD EPYC).", "Our DFT code, r²SCAN single point, 3 runs (20 atoms): from 9 s (3×3×3 k-mesh) to 41 s (54 k-points, spin-polarised) on 4 vCPUs (Intel Xeon), summing to 78 s.", "Our DFT code, r²SCAN relaxation (20 atoms, 54 k-points, 6 steps): 30 s on 4 vCPUs (Intel Xeon).", "Our DFT code, r²SCAN single point with band energies (20 atoms, 54 k-points, bands at 44 k-points): 14 s on 16 vCPUs (Intel Xeon).", "Our DFT code, r²SCAN single point with band energies, 2 runs (20 atoms, 54 k-points): 15 s (bands at 7 k-points) and 29 s (bands at 37 k-points) on 4 vCPUs (Intel Xeon).", "Our DFT code, r²SCAN+SOC single point with band energies, 2 runs (20 atoms, 3×3×3 k-mesh): 12 s (with a search for the band edges over many further k-points) and 19 s (bands at 11 k-points) on 16 vCPUs (Intel Xeon).", "Together these used 23 vCPU-minutes."]}}